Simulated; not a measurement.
{"property": "formation energy and charge levels of a defect in a 2D semiconductor or insulator", "host": "monolayer SnS₂ (1T)", "formula": "SnS2", "defect": "an adatom of Cu", "symbol": "Cu_ad", "series": ["Adatoms on monolayer SnS₂, with what is put in changing", "Monolayers with Cu as an adatom, with the host changing"], "method": "Plane-wave PAW DFT in our DFT code, on a free-standing monolayer that repeats only in its plane, with no symmetry and no vibrations. r²SCAN+rVV10 made 76 rough relaxations in a cell of 36 sites at one k-point, from different sites, remade bonds, random moves and net spins, and from the lowest neutral shapes among 120 relaxations in the learned potential PET-MAD and in another. r²SCAN+rVV10 relaxed the lowest few at each charge in the main cell of 108 sites at Γ, and HSE06, which has no dispersion here, relaxed the lowest few of those, and each charge's shape at the next. r²SCAN+rVV10 also tried HSE06's lowest. rev-vdW-DF2 relaxed only r²SCAN+rVV10's lowest, or failing that HSE06's. Each of these three functionals has its own lattice, which is held. Forces were brought under 0.025 eV/Å. The charges from −2 to +2 were tried. The screened hybrid is a single point on HSE06's structure. It is r²SCAN with a share of exact exchange that follows the sheet's calculated screening, from 13% at short range to 100% at long range. Spin–orbit coupling is only in the values that name it, which are single points with any moment along the normal. Each listed charge's lowest state in the main cell was tested by our DFT code's search for lower electronic states. A charged cell is corrected to a lone defect by our own form of the dielectric-slab correction (after Komsa and others, Phys. Rev. X 4, 031044), with r²SCAN+rVV10's static polarisabilities and the far atoms' potentials.", "lab_check_and_known_error": "This kind missed its lab check for levels, sites and ionisation energies, and passed it for the type of doping. The levels were measured by tunnelling in Mo and W dichalcogenides on substrates, while these sheets are free, and are themselves uncertain by 0.1 to 0.35 eV. With spin–orbit shifts added, HSE06's one-electron levels missed 21 measured depths by 0.30 eV on average (14% of the gap, against a mark of 10%), mostly by being shallower, and ordered 87% of clearly different pairs rightly. Its charge transition levels missed 12 by 0.29 eV (15%), the screened hybrid's by 0.27 (14%), and both ordered only 55% rightly. HSE06 had the measured type of doping in 24 of 26 cases, and the site, shape or spin in 10 of 14, some of them measured on thicker crystals, and two hosts' ionisation energies missed by 3% on average. Before doubtful measurements were set aside those were 25 of 29, 10 of 15 and, for three hosts, 6%. No formation energy was checked against a measurement. In r²SCAN+rVV10, and mostly in Mo and W dichalcogenides, a cell about twice as large moved formation energies and levels by 0.02 eV on average (under 1% of the mean energy or gap), though a shallow carrier's can move by 0.2. In that functional VASP repeated 49 formation energies to 0.02 eV on average (0.7% of their mean size), and 99 levels to under 0.01 eV (0.3% of the gap). In 59 cases from across this kind, a search with three times the starts found an HSE06 state that was over 0.1 eV lower (4% of a typical gap) at 10 of 195 charges, by up to 0.85 eV, though at none in a Mo or W dichalcogenide.", "definitions": "A defect counts as named while its guests stay near their sites and no other atom leaves its own by most of a bond. Other defects of the same atoms, such as swaps, weren't searched in full. Charge transition levels are thermodynamic, between the lowest shapes and spins found at each charge, and include the weakly screened energy of charging a sheet in vacuum. Of the band gaps, only the screened hybrid's and G₀W₀'s have that energy too, so a level just beyond another method's edge (a negative depth) can be inside a free sheet's gap. The screened hybrid's depths can be a few tenths of an eV too large, as its gap is mostly wider than G₀W₀'s and lacks spin–orbit coupling. A substrate or a dielectric would narrow the gap, and make donors and acceptors shallower. A carrier spreads over the cell if its mean weight on the outer half of the atoms is over 60% of that on all. A charge that is only such a carrier isn't counted, and a method that doesn't hold a charge has no value for its levels. A defect that is positive at mid-gap acts as a donor, and one that is negative as an acceptor, while a neutral one may still be a deep trap. There two charges are given where a level lies within 0.1 eV, and a neutral defect's spread carrier counts as given up. The screening length is 2π times the in-plane polarisability. One-electron levels are Kohn–Sham eigenvalues above that method's valence band, aligned by the far atoms with no charge correction. They're among the ten bands on either side of the last filled one, less those that spread over the cell. Without spin or spin–orbit coupling each holds two electrons. HSE06's solid reservoirs have r²SCAN+rVV10's cells, which are scaled to its own minimum unless they hold layers, chains or molecules. In a limit that is rich in one of the host's elements, the monolayer sets the other's, and no further compound is considered. A method in which the monolayer is unstable against its elements has no such limits. Heights count from the bent sheet, and nearest atoms are in Å from the defect's middle, with z along the normal. Moments are Hirshfeld's. A small v is a vacancy.", "notes": ["Cu_ad(+2) is counted, in r²SCAN+rVV10 and the runs that start from it, with another shape. There: One Cu lies 0.33 Å beyond the sheet's outer plane of atoms, in a hollow, with 3 S at 2.16 (×2) and 2.24 Å and 1 Sn at 2.64 Å. Of the host's atoms, these have drawn apart: S–Sn from 2.57 to 3.48 Å and S–Sn from 2.57 to 3.49 Å. The sheet bends by 0.2 Å across the cell.", "Cu_ad(+1) is counted, in r²SCAN+rVV10 and the runs that start from it, with another shape. There: One Cu lies 0.28 Å beyond the sheet's outer plane of atoms, in line with a site of Sn along the normal, with 3 S at 2.20 Å and 1 Sn at 2.47 Å. Of the host's atoms, these have drawn apart: S–Sn from 2.57 to 3.15 Å, S–Sn from 2.57 to 3.18 Å and S–Sn from 2.57 to 3.19 Å.", "At the charge -2, r²SCAN+rVV10 didn't hold a further electron at the defect.", "In HSE06 the charge -1 is stable over less than 0.15 eV, which is within the method's error."], "host_values": {"lattice_constants_Å": {"HSE06": [3.66], "r²SCAN+rVV10": [3.655], "rev-vdW-DF2": [3.683]}, "bonds_in_HSE06_Å": {"Sn–S": [2.56]}, "band_gap_eV": {"HSE06": 2.52, "screened hybrid": 3.58, "r²SCAN+rVV10": 1.95, "rev-vdW-DF2": 1.48, "r²SCAN+rVV10 with spin–orbit coupling": 1.96, "G₀W₀ from r²SCAN, on HSE06's structure": 3.38}, "valence_band_from_the_vacuum_eV": {"HSE06": -7.44, "screened hybrid": -8.03, "r²SCAN+rVV10": -7.11, "rev-vdW-DF2": -6.95, "r²SCAN+rVV10 with spin–orbit coupling": -7.11}, "static_screening_length_in_r²SCAN+rVV10_Å": 46.2, "carriers_trapped_by_the_perfect_sheet": {"about": "In the same cells and methods, the sheet with no defect was searched for a pair of holes or of electrons that traps itself, from joined atoms and broken bonds, and in HSE06 for a single carrier, from a few distortions. A positive depth means that they are lower trapped than in the band, and a negative one that the state is metastable. No barrier to trapping was calculated, and none of this was checked against a measurement.", "states": [{"carriers": "two holes", "structure_in_HSE06": "Of the host's atoms, these have drawn together: S–S from 3.66 to 2.11 Å. Of the host's atoms, these have drawn apart: S–Sn from 2.56 to 3.73 Å and S–Sn from 2.56 to 3.74 Å. The sheet bends by 0.2 Å across the cell.", "transition": "(+2/0)", "above_the_valence_band_eV": {"HSE06": 0.08, "screened hybrid": 0.51, "r²SCAN+rVV10": -0.37}}]}, "formation_energy_eV_per_formula_unit": {"HSE06": -1.36, "r²SCAN+rVV10": -1.38, "rev-vdW-DF2": -1.11}}, "formation_energy_when_neutral_eV": {"caution": "Some of these results are doubtful; see the notes after them.", "from fcc Cu": {"HSE06": 0.79, "r²SCAN+rVV10": 0.93, "rev-vdW-DF2": 0.64}, "notes_on_the_results": {"caution": ["At the charge 0 the adatom has sunk in and pushed the atom under it towards the other face, nearly as a split interstitial, so this isn't a plain adatom's value."]}}, "energy_released_as_the_free_neutral_atom_joins_the_sheet_eV": {"HSE06": 2.29, "r²SCAN+rVV10": 3.21, "rev-vdW-DF2": 2.96}, "charge_with_the_Fermi_level_at_mid_gap": {"HSE06": "+1", "screened hybrid": "+1", "r²SCAN+rVV10": "+1", "rev-vdW-DF2": "+1"}, "charges_stable_within_the_gap": {"HSE06": [1, 0, -1], "screened hybrid": [1, 0, -1]}, "charge_transition_levels": [{"transition": "(+2/+1)", "caution": "Some of these results are doubtful; see the notes after them.", "from_the_vacuum_eV": {"HSE06": -7.94, "screened hybrid": -8.07, "r²SCAN+rVV10": -7.89, "rev-vdW-DF2": -7.75, "r²SCAN+rVV10 with spin–orbit coupling": -7.88}, "above_the_valence_band_eV": {"HSE06": -0.5, "screened hybrid": -0.05, "r²SCAN+rVV10": -0.77, "rev-vdW-DF2": -0.81, "r²SCAN+rVV10 with spin–orbit coupling": -0.77}, "below_the_conduction_band_eV": {"HSE06": 3.02, "screened hybrid": 3.63, "r²SCAN+rVV10": 2.73, "rev-vdW-DF2": 2.29, "r²SCAN+rVV10 with spin–orbit coupling": 2.73}, "notes_on_the_results": {"caution": ["At the charge +1 the adatom has sunk in and pushed the atom under it towards the other face, nearly as a split interstitial, so this level may join two forms. In HSE06 and the screened hybrid the perfect sheet's own level for trapped holes is deeper than this one or within 0.2 eV of it, so in this step the defect holds them little better, if at all. At the charge +2, r²SCAN+rVV10 has another shape or spin than HSE06, and rev-vdW-DF2 starts from that. At the charge +1, r²SCAN+rVV10 has another shape or spin than HSE06, and rev-vdW-DF2 starts from that."]}}, {"transition": "(+1/0)", "caution": "Some of these results are doubtful; see the notes after them.", "from_the_vacuum_eV": {"HSE06": -5.79, "screened hybrid": -5.87, "r²SCAN+rVV10": -5.9, "rev-vdW-DF2": -6.1, "r²SCAN+rVV10 with spin–orbit coupling": -5.89}, "above_the_valence_band_eV": {"HSE06": 1.65, "screened hybrid": 2.16, "r²SCAN+rVV10": 1.22, "rev-vdW-DF2": 0.85, "r²SCAN+rVV10 with spin–orbit coupling": 1.22}, "below_the_conduction_band_eV": {"HSE06": 0.87, "screened hybrid": 1.43, "r²SCAN+rVV10": 0.74, "rev-vdW-DF2": 0.63, "r²SCAN+rVV10 with spin–orbit coupling": 0.74}, "notes_on_the_results": {"caution": ["At the charges +1 and 0 the adatom has sunk in and pushed the atom under it towards the other face, nearly as a split interstitial, so this isn't a plain adatom's value. At the charge +1, r²SCAN+rVV10 has another shape or spin than HSE06, and rev-vdW-DF2 starts from that."]}}, {"transition": "(0/-1)", "caution": "Some of these results are doubtful; see the notes after them.", "from_the_vacuum_eV": {"HSE06": -5.01, "screened hybrid": -5.0, "r²SCAN+rVV10": -5.1, "rev-vdW-DF2": -5.4, "r²SCAN+rVV10 with spin–orbit coupling": -5.1}, "above_the_valence_band_eV": {"HSE06": 2.43, "screened hybrid": 3.03, "r²SCAN+rVV10": 2.01, "rev-vdW-DF2": 1.54, "r²SCAN+rVV10 with spin–orbit coupling": 2.01}, "below_the_conduction_band_eV": {"HSE06": 0.09, "screened hybrid": 0.56, "r²SCAN+rVV10": -0.06, "rev-vdW-DF2": -0.06, "r²SCAN+rVV10 with spin–orbit coupling": -0.06}, "notes_on_the_results": {"caution": ["The defect overlaps its images, so this value depends on the cell's size. In r²SCAN+rVV10 it moves by +0.12 eV from Γ to the zone's boundary. At the charges 0 and -1 the adatom has sunk in and pushed the atom under it towards the other face, nearly as a split interstitial, so this isn't a plain adatom's value."]}}], "agreement_of_the_methods": "HSE06, r²SCAN+rVV10 and rev-vdW-DF2 agree on the sign of the formation energy from the elements, and span 0.29 eV, or 31% of the largest. HSE06, screened hybrid, r²SCAN+rVV10 and rev-vdW-DF2 agree on its charge at mid-gap. From the vacuum, the 4 functionals' (+2/+1) levels span 0.32 eV, or 13% of HSE06's gap. From the vacuum, the 4 functionals' (+1/0) levels span 0.31 eV, or 12% of HSE06's gap. From the vacuum, the 4 functionals' (0/-1) levels span 0.40 eV, or 16% of HSE06's gap.", "states": [{"charge": 2, "method": "HSE06", "net_spin_μB": 1, "structure": "One Cu lies 1.13 Å beyond the sheet's outer plane of atoms, in line with a site of S on the sheet's far side along the normal, with 3 S at 2.21 (×2) and 2.33 Å. Of the host's atoms, these have drawn apart: S–Sn from 2.56 to 3.11 Å and S–Sn from 2.56 to 3.12 Å.", "largest_moments_μB": ["Cu 0.42", "S 0.21", "S 0.21"], "Bader_charges_e": ["Cu +0.74"], "one_electron_levels_in_the_gap_eV": {"HSE06": ["1.03: down, empty, 56% on S, 39% on Cu, 6% on Sn"], "r²SCAN+rVV10 with spin–orbit coupling": ["0.19: empty", "1.73 (×2): empty"]}, "charge_correction_eV": 2.51, "nearest_atoms": ["Cu 0.00 0.00 2.64", "S 1.75 0.94 1.67", "S 0.07 -1.99 1.67", "S -1.80 1.04 1.59", "Sn -1.80 -1.08 0.08", "Sn 0.03 2.11 0.07", "Sn 1.91 -1.10 0.04", "S 0.05 -0.02 -1.33"], "next_states_found": [{"higher_by_eV": {"HSE06": 0.03}, "net_spin_μB": 1, "structure": "One Cu lies 0.44 Å beyond the sheet's outer plane of atoms, in a hollow, with 3 S at 2.19 (×2) and 2.26 Å and 1 Sn at 2.95 Å. Of the host's atoms, these have drawn apart: S–Sn from 2.56 to 3.72 Å (×2). The sheet bends by 0.3 Å across the cell."}]}, {"charge": 1, "method": "HSE06", "net_spin_μB": 0, "structure": "One Cu lies 0.43 Å beyond the sheet's outer plane of atoms, in line with a site of Sn along the normal, with 3 S at 2.21 (×2) and 2.30 Å and 1 Sn at 2.56 Å. Of the host's atoms, these have drawn apart: S–Sn from 2.56 to 3.30 Å and S–Sn from 2.56 to 3.32 Å. The sheet bends by 0.2 Å across the cell.", "Bader_charges_e": ["Cu +0.46"], "one_electron_levels_in_the_gap_eV": {"HSE06": ["2.35: empty, 61% on S, 33% on Sn, 6% on Cu"], "r²SCAN+rVV10 with spin–orbit coupling": ["0.10 (×4): filled", "1.58 (×2): empty"]}, "charge_correction_eV": 0.64, "nearest_atoms": ["Cu 0.00 0.00 1.80", "S 2.00 -0.90 1.59", "S -2.01 -0.90 1.57", "S 0.00 2.22 1.20", "Sn 0.00 0.38 -0.73", "S 0.00 -1.94 -1.43", "Sn 1.87 -2.97 0.15", "Sn -1.87 -2.97 0.14"], "next_states_found": [{"higher_by_eV": {"HSE06": 0.04}, "net_spin_μB": 0, "structure": "One Cu lies 1.11 Å beyond the sheet's outer plane of atoms, in line with a site of S on the sheet's far side along the normal, with 3 S at 2.32 Å."}]}, {"charge": 0, "method": "HSE06", "net_spin_μB": 1, "structure": "One Cu lies 0.29 Å beyond the sheet's outer plane of atoms, in line with a site of Sn along the normal, with 3 S at 2.26 Å and 1 Sn at 2.51 Å. Of the host's atoms, these have drawn apart: S–Sn from 2.56 to 3.26 Å (×3).", "largest_moments_μB": ["Sn 0.21", "Cu 0.16", "S 0.10", "S 0.10", "S 0.10"], "Bader_charges_e": ["Cu +0.44"], "one_electron_levels_in_the_gap_eV": {"HSE06": ["0.16 (×2): up, filled, 79% on S, 14% on Cu, 7% on Sn", "1.63: up, filled, 58% on S, 30% on Sn, 13% on Cu", "0.21 (×2): down, filled, 76% on S, 17% on Cu, 7% on Sn", "2.35: down, empty, 59% on S, 33% on Sn, 8% on Cu"], "r²SCAN+rVV10 with spin–orbit coupling": ["0.25: filled", "0.30 (×2): filled", "0.35: filled", "1.47: filled", "1.76: empty"]}, "nearest_atoms": ["Cu 0.00 0.00 1.64", "S 1.95 -1.13 1.49", "S 0.00 2.26 1.49", "S -1.95 -1.13 1.49", "Sn 0.00 0.00 -0.87"]}, {"charge": -1, "method": "HSE06", "net_spin_μB": 0, "structure": "One Cu lies 0.26 Å beyond the sheet's outer plane of atoms, in line with a site of Sn along the normal, with 3 S at 2.27 Å and 1 Sn at 2.53 Å. Of the host's atoms, these have drawn apart: S–Sn from 2.56 to 3.30 Å (×3). The sheet bends by 0.2 Å across the cell.", "Bader_charges_e": ["Cu +0.42"], "one_electron_levels_in_the_gap_eV": {"HSE06": ["0.37 (×2): filled, 70% on S, 23% on Cu, 7% on Sn", "1.73: filled, 60% on S, 28% on Sn, 11% on Cu"], "r²SCAN+rVV10 with spin–orbit coupling": ["0.42 (×2): filled", "0.47 (×2): filled", "1.60 (×2): filled"]}, "charge_correction_eV": 0.56, "nearest_atoms": ["Cu 0.00 0.00 1.53", "S 0.00 2.26 1.40", "S 1.96 -1.13 1.40", "S -1.96 -1.13 1.41", "Sn 0.00 0.00 -1.00"]}], "lowest_neutral_shapes_of_the_search": [{"method": "r²SCAN+rVV10, roughly, in the small cell", "above_the_lowest_eV": 0.0, "net_spin_μB": 1, "structure": "One Cu lies 0.21 Å beyond the sheet's outer plane of atoms, in line with a site of Sn along the normal, with 3 S at 2.23 Å and 1 Sn at 2.48 Å. Of the host's atoms, these have drawn apart: S–Sn from 2.57 to 3.30 Å and S–Sn from 2.57 to 3.31 Å (×2)."}, {"method": "r²SCAN+rVV10, roughly, in the small cell", "above_the_lowest_eV": 0.66, "net_spin_μB": 1, "structure": "One Cu lies 1.03 Å beyond the sheet's outer plane of atoms, in line with a site of S on the sheet's far side along the normal, with 3 S at 2.25 and 2.27 (×2) Å."}], "run_times": ["r²SCAN+rVV10 single point in our DFT code (36 atoms): 12 s on 4 vCPUs (AMD EPYC).", "r²SCAN+rVV10 rough relaxations of the search, up to eight in turn, in our DFT code, 15 runs (37 atoms): 28 to 1,000 s each on 4 vCPUs (AMD EPYC, Intel Xeon).", "relaxations with a learned potential, and not DFT (37 atoms): 15 s on one shared H100.", "relaxations with the learned potential PET-MAD, and not DFT (37 atoms): 68 s on 16 vCPUs (Intel Xeon).", "r²SCAN+rVV10 single point in our DFT code, 6 runs (108 to 109 atoms): 27 to 186 s each on 16 vCPUs (AMD EPYC, Intel Xeon).", "r²SCAN+rVV10 relaxation in our DFT code, 10 runs (109 atoms): 73 to 283 s each on 16 vCPUs (AMD EPYC, Intel Xeon).", "HSE06 single point in our DFT code (108 atoms): 14 s on one H100.", "HSE06 relaxation in our DFT code, 14 runs (109 atoms): 13 to 35 s each on one H100.", "HSE06 search for a lower electronic state in our DFT code, 6 runs (109 atoms): 27 to 54 s each on one H100.", "r²SCAN+rVV10 search for a lower electronic state in our DFT code, 4 runs (109 atoms): 122 to 473 s each on 16 vCPUs (AMD EPYC, Intel Xeon).", "screened hybrid single point in our DFT code (108 atoms): 26 s on one H200.", "screened hybrid single point with a search for a lower electronic state in our DFT code, 4 runs (109 atoms): 39 to 94 s each on one H100.", "rev-vdW-DF2 single point in our DFT code (108 atoms): 23 s on 16 vCPUs (AMD EPYC).", "rev-vdW-DF2 relaxation with a search for a lower electronic state in our DFT code, 4 runs (109 atoms): 60 to 206 s each on 16 vCPUs (AMD EPYC, Intel Xeon).", "r²SCAN+rVV10 spin–orbit single point in our DFT code (108 atoms): 13 s on one H200.", "r²SCAN+rVV10 spin–orbit single point with a search for a lower electronic state in our DFT code, 4 runs (109 atoms): 17 to 27 s each on one H100."]}